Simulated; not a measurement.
{"step": "Al(CH3CH(CH2)CH3)(Me-amd)* → Al(CH3CH(CH2)CH3)* + Me-amd*", "abbreviations": {"CH3CH(CH2)CH3": "isobutyl, C4H9", "Me-amd": "N,N'-dimethylacetamidinate, C4H9N2"}, "face": "NiAl(110)", "about": "Part of a network of reactions for the thermal atomic layer deposition of NiAl on itself. The slab was cut from the crystal at rev-vdW-DF2's lattice (a = 2.881 Å), and is 6.2 Å thick, with its lowest 50% of atoms held and Al and Ni outermost. In rev-vdW-DF2 it had the lowest surface energy of 8 endings of 5 low-index faces that aren't polar, each in its smallest cell, at chemical potentials midway between those of the film's equilibria with its two neighbouring solids. In rev-vdW-DF2's tests of this slab with Cl, CO and an adatom, a finer k-mesh than the energies' moved an energy of adsorption by up to 0.02 eV (1.2%), a wider cell (where the site was the same) by 0.01 eV (1.1%), and more held layers by 0.04 eV (2.9%), where the percentages are of those energies' mean size.", "method": "Plane-wave PAW DFT in our DFT code. rev-vdW-DF2 made the structures and vibrations, from starts that learned potentials proposed, and r²SCAN+rVV10, optB88-vdW and RPBE are single points on those structures. optB88-vdW is close kin to rev-vdW-DF2, so their agreement shows little, and RPBE has no dispersion, so it binds large fragments too weakly. A star marks what is adsorbed. Each fragment is alone in its cell on a clean face, where a film that grows is crowded and rough. Energies are electronic, with no zero-point energy unless they say so. The slab is Al56Ni56, with its lowest 56 atoms held, in a cell of 1.64 nm² by 25 Å, with a dipole correction. Its k-mesh is 2×2 shifted for structures and 3×3 for energies, which are extrapolated from a Gaussian smearing of 0.2 eV. Each energy had a search for lower electronic states. rev-vdW-DF2's also tested for a magnet, and the other methods have spin only where it found one. Wavenumbers are with the slab held still, so by the reduced mass the stretch of a bond to one of its atoms is too low, by up to about half where that atom is much the lighter. Reactants and products are each at their lowest found, and apart, from runs that aren't among those timed here. Atoms count as bonded within 1.22 times the sum of their covalent radii plus 0.1 Å, and hollows of different stacking aren't told apart.", "search": "The learned potential PET-MAD began 32 scans, and refined the lowest, which it also tried at 24 other places. Another learned potential climbed from 32 copies of the lowest tops. DFT tried 2 of the lowest paths, and a lower one may exist. Moves between sites and conformers are taken to be faster than the step. One calculator jumped between all these structures, which is the likely cause of any warning on its trajectory's energy.", "known_errors": ["Against 15 barriers of small molecules on Ru, Rh, Ir and NiAl, derived from measurements (three are those of functionals that match molecular beams, one of them RPBE), the mean absolute error was 0.41 eV (46% of the mean size) in rev-vdW-DF2, 0.50 (55%) in r²SCAN+rVV10, 0.35 (39%) in optB88-vdW and 0.16 (18%) in RPBE. On average rev-vdW-DF2 put the 7 from the gas 0.56 eV (77%) too low, the 5 splittings on the surface 0.29 eV (31%) too low and the 3 recombinations 0.28 eV (22%) too high. In rev-vdW-DF2, 29 differences between them of over 0.2 eV (0.87 on average) were 58% off, and 86% had the right sign. So rev-vdW-DF2 missed our pass mark (0.2 eV and 25%, with differences under 50% off and 85% right in sign). RPBE met it. Trends between faces are barely tested. No measured case had a halogen, a precursor or a large ligand, or was on Mo or a silicide.", "In all 26 whole reactions that were checked against tabulated enthalpies (of metal halides, carbonyls and RuO₄), all four methods put the way from the gaseous precursor to the film too far uphill, by a mean 1.6 to 1.9 eV a molecule (47% to 57% of the mean size). Their spread doesn't show this error, and how it's shared among the steps is unknown.", "A random 162 steps were searched again on PET-MAD alone, about three times as hard and from another seed. In rev-vdW-DF2 its top was over 0.1 eV lower (about 14% of a typical barrier) in 24, and that much higher in 11. Only 10 of the lower ones were converged saddles that lead to the products, and those were at most 0.5 eV lower.", "As a test of the program alone, VASP made r²SCAN+rVV10 single points on the same structures for 1099 steps of smaller fragments without spin. Its barriers differed from our DFT code's by a mean 0.004 eV (0.6% of their mean size), and by at most 0.03."], "outcome": "The top is a saddle that was converged on DFT's forces, with a negative curvature along its mode. DFT relaxations from its two sides gave the structures before and after it. Those could stop at 0.05 eV/Å, so either may be a shelf and no true minimum.", "top_above_the_reactants_eV": {"rev-vdW-DF2": 0.63, "r²SCAN+rVV10": 0.55, "optB88-vdW": 0.69, "RPBE": 0.81, "range": "0.26 eV, 39% of their mean size (0.14 eV without RPBE)"}, "reaction_energy_eV": {"rev-vdW-DF2": 0.5, "r²SCAN+rVV10": 0.46, "optB88-vdW": 0.53, "RPBE": 0.34, "range": "0.19 eV, 42% of their mean size (0.07 eV without RPBE)", "signs": "agree"}, "rates": {"about": "By transition-state theory, at kT/h over the highest in free energy of the top and the two sides, with no tunnelling, diffusion or count of equivalent paths. Where two fragments meet, a constant is per site, and is to be multiplied by both coverages. The adsorbate's atoms vibrate harmonically on a rigid slab, with imaginary modes and those under 50 cm⁻¹ raised to that, which understates the entropy of what is loosely bound.", "°C": [200, 300, 400], "forward": {"rev-vdW-DF2_zero_point_change_to_the_top_eV": 0.0, "rev-vdW-DF2_prefactor_over_the_top_at_300_°C_per_s": "4.2e+11", "log10_rate_constant_per_s": {"rev-vdW-DF2": [4.9, 6.1, 6.9], "r²SCAN+rVV10": [5.8, 6.8, 7.5], "optB88-vdW": [4.3, 5.6, 6.5], "RPBE": [3.0, 4.5, 5.5], "range": [2.8, 2.3, 2.0], "range_without_RPBE": [1.5, 1.2, 1.0]}}, "backward": {"rev-vdW-DF2_zero_point_change_to_the_top_eV": 0.0, "rev-vdW-DF2_prefactor_over_the_top_at_300_°C_per_s": "3.0e+11", "log10_rate_constant_per_s": {"rev-vdW-DF2": [10.1, 10.4, 10.5], "r²SCAN+rVV10": [10.6, 10.7, 10.8], "optB88-vdW": [9.8, 10.1, 10.3], "RPBE": [6.5, 7.4, 8.0], "range": [4.1, 3.3, 2.8], "range_without_RPBE": [0.8, 0.6, 0.5]}}}, "in_rev-vdW-DF2": {"apart": {"Al(CH3CH(CH2)CH3)(Me-amd)*": "Al to 1 Al and 1 Ni; N to 1 Al", "Al(CH3CH(CH2)CH3)*": "Al to 2 Al and 2 Ni", "Me-amd*": "N to 1 Al (×2)"}, "along_the_path": {"before": {"eV_against_the_top_on_the_structures_mesh": -0.46, "parting_Al1–N19_Å": 2.05, "bonded": "Al to 2 Al and 2 Ni; N to 1 Al (×2)"}, "top": {"eV_against_the_top_on_the_structures_mesh": 0.0, "parting_Al1–N19_Å": 3.28, "bonded": "Al to 2 Al and 2 Ni; N to 1 Al (×2)"}, "after": {"eV_against_the_top_on_the_structures_mesh": 0.0, "parting_Al1–N19_Å": 3.37, "bonded": "Al to 2 Al and 2 Ni; N to 1 Al and 1 Ni; N to 1 Al"}}, "at_the_top": {"bonds_to_the_slab_Å": {"Al1–Ni(s)": [2.36, 2.37], "Al1–Al(s)": [2.73, 2.8], "N19–Al(s)": [2.1], "N25–Al(s)": [1.96]}, "own_bonds_Å": {"Al1–C2": 1.98, "C2–C5": 1.55, "C5–C7": 1.53, "C5–C11": 1.53, "C15–N19": 1.47, "N19–C20": 1.37, "C20–C21": 1.5, "C20–N25": 1.32, "N25–C26": 1.46}, "bader_charge_e": -0.07, "bader_charges_e": {"Al1": 1.52, "C2": -0.69, "C5": 0.08, "C7": 0.03, "C11": 0.02, "C15": 0.29, "N19": -1.29, "C20": 0.99, "C21": 0.01, "N25": -1.37, "C26": 0.31}, "work_function_eV": {"clean": 4.87, "with_it": 3.89}, "d_band_centre_of_the_bonded_atoms_when_clean_eV": -1.54, "largest_move_of_a_slab_atom_Å": 0.16, "wavenumbers_cm-1": "20 40 54 58 75 92 95 102 105 131 158 188 201 208 214 218 241 244 278 280 324 355 366 368 422 426 520 549 599 622 643 798 806 898 927 936 943 986 1000 1017 1035 1075 1086 1094 1126 1135 1136 1152 1178 1303 1313 1322 1345 1356 1364 1376 1384 1398 1403 1413 1425 1430 1432 1436 1446 1448 1450 1455 1525 2848 2864 2903 2908 2910 2924 2925 2947 2956 2961 2967 2968 2987 2995 2998 3002 3003 3079", "structure_Å": "Al1 0.00 0.00 1.75; C2 -0.16 0.19 3.71; H3 0.75 -0.13 4.25; H4 -0.96 -0.50 4.02; C5 -0.51 1.64 4.12; H6 -1.28 2.03 3.42; C7 -1.11 1.69 5.52; H8 -0.39 1.31 6.26; H9 -1.38 2.72 5.81; H10 -2.02 1.08 5.59; C11 0.71 2.55 4.02; H12 0.46 3.60 4.22; H13 1.48 2.24 4.75; H14 1.18 2.51 3.02; C15 1.92 -3.43 2.53; H16 1.28 -3.17 3.39; H17 1.30 -4.04 1.85; H18 2.74 -4.08 2.88; N19 2.39 -2.24 1.82; C20 3.09 -1.35 2.59; C21 3.37 -1.69 4.02; H22 2.45 -1.75 4.62; H23 3.86 -2.67 4.08; H24 4.04 -0.96 4.49; N25 3.53 -0.23 2.04; C26 4.10 0.83 2.88; H27 4.09 1.76 2.30; H28 3.50 0.99 3.79; H29 5.14 0.62 3.16; Al(s) -1.18 1.63 -0.10; Al(s) 1.30 -1.83 0.08; Ni(s) -1.08 -0.96 -0.11; Ni(s) 1.16 0.74 -0.19; Al(s) 3.59 -0.02 0.10"}}, "notes": ["Whatever has over nine atoms other than H is in a wider cell than the rest. Each energy is taken against its own cell's clean slab."], "doubts": ["Some of these results are doubtful; see the notes after them."], "notes_on_the_results": {"doubts": ["On a rigid slab the saddle has no imaginary mode, so its lowest one is left out of the rates."]}, "run_times": ["a search for a fragment's poses with the learned potential PET-MAD (141 atoms): 1,056 s on 16 vCPUs (AMD EPYC).", "a search for a step's saddles with the learned potential PET-MAD (141 atoms): 2,299 s on 16 vCPUs (Intel Xeon).", "rev-vdW-DF2 search for a saddle and its ends in our DFT code, with the learned potential PET-MAD choosing the steps, 2 runs (141 atoms): 586 to 852 s each on 16 vCPUs (AMD EPYC).", "rev-vdW-DF2 relaxation of a slab in our DFT code (112 atoms): 39 s on 16 vCPUs (AMD EPYC).", "rev-vdW-DF2 single point on a slab in our DFT code, with a search for lower electronic states, 3 runs (112 to 141 atoms): 30 to 432 s each on 16 vCPUs (AMD EPYC).", "r²SCAN+rVV10 single point on a slab in our DFT code, with a search for lower electronic states, 2 runs (112 to 141 atoms): 181 to 419 s each on 16 vCPUs (AMD EPYC, Intel Xeon).", "optB88-vdW single point on a slab in our DFT code, with a search for lower electronic states, 2 runs (112 to 141 atoms): 49 to 149 s each on 16 vCPUs (AMD EPYC, Intel Xeon).", "RPBE single point on a slab in our DFT code, with a search for lower electronic states, 2 runs (112 to 141 atoms): 39 to 75 s each on 16 vCPUs (AMD EPYC).", "searches for saddles and their ends with a learned potential, and not DFT (141 atoms): 25 s on one shared H100.", "rev-vdW-DF2 force constants of an adsorbate by finite differences in our DFT code, 5 runs (141 atoms): 779 to 2,907 s each on 16 vCPUs (AMD EPYC, Intel Xeon)."]}